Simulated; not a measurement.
{"formula": "AgVF6", "space_group": "R-3", "property": "relaxed structure and formation energy", "method": {"name": "r²SCAN", "program": "dft", "known_error": "On oxides and halides in our tests, it missed measured formation enthalpies by 0.07 eV per atom and volumes by 1% on average. Its competing phases and elements may have used any of our builds. Put on one zero, their energies agreed within 0.13 meV per atom in nine of ten, but about one magnetic run in fifty ended in another state."}, "notes": ["The hull is built from a list of measured and predicted phases of these elements, in the same method. Most of those were relaxed by a learned potential and then loosely by DFT, which in a few left the potential's cell as it was.", "In our tests the cohesive energies of 22 transition metals missed by 0.4 eV per atom on average, and a compound carries its elements' errors in proportion.", "The formation energy is relative to fcc Ag, bcc V and F₂ molecules.", "r²SCAN puts Cu's and Ag's filled d levels too high, so such a compound's gap is typically 1 to 2 eV too narrow, and can close."], "values": {"formation_energy_eV_per_atom": -2.557, "energy_above_hull_meV_per_atom": 0, "cohesive_energy_eV_per_atom": 4.16, "band_gap_eV": 1.2, "gap_is_direct": true, "least_direct_gap_eV": 1.2, "density_g_per_cm3": 4.08, "volume_Å3_per_atom": 13.89, "magnetic_order": "none", "dimensions_of_bonding": 3, "is_polar": false, "nearest_neighbours_Å": {"V–F": 1.79, "Ag–F": 2.37}, "neighbours": {"Ag": "6 F at 2.37 Å [AgF₆ octahedron]", "V": "6 F at 1.79 Å [VF₆ octahedron]", "F": "1 V at 1.79 Å and 1 Ag at 2.37 Å (V–F–Ag 134°)"}, "shortest_distances_of_other_pairs_Å": {"Ag–V": 3.83}, "lowest_mixture_of_other_formulas": [{"formula": "AgV2F12", "space_group": "P-1", "share_of_atoms": 0.625, "formation_energy_eV_per_atom": -2.613, "structure_is_by_analogy": true}, {"formula": "Ag2VF6", "space_group": "P-1", "share_of_atoms": 0.375, "formation_energy_eV_per_atom": -2.306, "structure_is_from": "our own calculations"}], "energy_above_that_mixture_meV_per_atom": -59}, "structure": {"cell": {"a": 5.138, "c": 14.58}, "sites": [["Ag", "3a", 0, 0, 0], ["V", "3b", 0, 0, 0.5], ["F", "18f", -0.0188, 0.2741, 0.5712]], "relaxed_in": "r²SCAN", "before_relaxation": {"source": "a calculated one from the Alexandria database", "space_group": "R-3", "cell": {"a": 5.346, "c": 14.97}, "sites": [["Ag", "3a", 0, 0, 0], ["V", "3b", 0, 0, 0.5], ["F", "18f", 0.0015, 0.2789, 0.5706]]}}, "notes_on_the_results": {"notes": ["DFT reaches this structure both by itself and after a learned potential has taken the relaxation's first steps. No distortion of lower symmetry was looked for, except any that an order of spins or orbitals brings, so the crystal may be unstable against one.", "Through its 6 F, Ag shares corners with 6 V. Through its 6 F, V shares corners with 6 Ag.", "Another structure of this formula, one built by analogy with a form of AgTaF₆, in space group P4_2/mcm, lies 7 meV per atom above the crystal.", "No moments survive from a start with parallel spins.", "The band gap is direct, at the zone-boundary point k = (0.5, 0, 0.5). Here k is in the reciprocal axes of the conventional cell."]}, "run_times": {"relaxation_and_ground_state": ["The learned potential PET-OMat, first guess at the structure, which DFT may not use (8 atoms): 8 s on 4 vCPUs (Intel Xeon).", "r²SCAN single point, 3 runs (8 atoms): from 10 s (4×4×4 k-mesh, spin-polarised) to 13 s (432 k-points) on 4 vCPUs (Intel Xeon), summing to 33 s.", "r²SCAN relaxation, 3 runs (8 atoms): from 8 s (98 k-points, 2 steps) to 13 s (4×4×4 k-mesh, 8 steps) on 4 vCPUs (Intel Xeon), summing to 33 s.", "r²SCAN single point with band energies, 2 runs (8 atoms, 98 k-points): 7 s (bands at 28 k-points) and 11 s (bands at 91 k-points) on 4 vCPUs (Intel Xeon).", "Together these used 6.1 vCPU-minutes."]}}